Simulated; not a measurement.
{"formula": "CuCdCl4·4H2O", "space_group": "P-1", "property": "lattice thermal conductivity", "of": {"temperature_K": 300}, "method": {"name": "the phonons' Boltzmann equation with three-phonon, four-phonon and isotope scattering but none by spins, and wave-like tunnelling between branches, on forces from r²SCAN+rVV10", "program": "The DFT code, phono3py 4.13 and FourPhonon 1.3, with our own scripts for the force constants", "known_error": "In our tests near 300 K, some in PBEsol, crystals that were too anharmonic for this method or had imaginary modes came out at 0.3 to 4 times the measured value."}, "notes": ["The forces are those of the antiferromagnetic state that was calculated, at 0 K. Heat that the spins carry is left out, and so is their scattering of phonons. That scattering would lower the lattice's part, above all where the spins are disordered. In our test at 300 K, MnF₂, MnO and MnTe, and NiO and Fe₂O₃ with a U, came out at 0.7 to 1.4 times their measured conductivities, but Cr₂O₃ at 3.4 times.", "An element's sites are numbered in the order in which the structure lists them.", "Wavevectors q are in the reciprocal axes of the conventional cell.", "The remaining notes are on the crystal's structure and ground state.", "Without a U, the gap in r²SCAN+rVV10 of a compound with moments on an open d shell can be several times too narrow.", "r²SCAN+rVV10 can choose the wrong magnetic order, or give one to a crystal that really has none."], "caution": "Some of these results are doubtful; see the notes after them.", "values": {"conductivity_W_per_m_K": null}, "structure": {"cell": {"a": 3.864, "b": 6.946, "c": 8.583, "alpha": 87.95, "beta": 83.01, "gamma": 74.74}, "sites": [["Cu", "1a", 0, 0, 0], ["Cd", "1f", 0.5, 0, 0.5], ["O", "2i", 0.1288, 0.7186, 0.9551], ["O", "2i", 0.2679, 0.494, 0.2092], ["H", "2i", 0.1098, 0.4097, 0.2459], ["H", "2i", 0.1531, 0.6399, 0.0541], ["H", "2i", 0.3542, 0.6634, 0.8853], ["H", "2i", 0.278, 0.5694, 0.3016], ["Cl", "2i", 0.1277, 0.737, 0.53], ["Cl", "2i", 0.4345, 0.0595, 0.8063]], "relaxed_in": "r²SCAN+rVV10", "starting_structure": "a measured one from the Crystallography Open Database"}, "ground_state": {"method": "r²SCAN+rVV10", "program": "dft", "energy_above_hull_meV_per_atom": 0, "magnetic_order": "antiferromagnetic", "kind_of_order_is_decided_in_this_method": false}, "notes_on_the_results": {"notes": ["The conductivity isn't settled, since at 300 K the calculated widths of its phonons are on average 71.9% of their frequencies, counting none as over 100%, and we trust this perturbation theory only up to 8%. Without four-phonon scattering, whose calculated rates are unsure once they are so high, the mean width would be 9.9%. The fitted force constants give no imaginary phonon.", "Much of the heat would pass by tunnelling between modes, which this method overestimates in a crystal of weakly bound layers, chains or molecules. The solution itself came to 1.55 W/(m K), as a mean over directions. That and the figures below may be far off, and count as no values. In our tests, crystals that were too anharmonic mostly came out at 0.4 to 0.9 times their measured conductivities, but CuI at 4 times. The force constants were fitted to the forces in 70 randomly displaced supercells, with Born charges found by perturbation theory with PBEsol+U, on the crystal as relaxed in that, with a U of 7 eV on Cu.", "By direction, the solution came to 1.51 W/(m K) along a, 1.98 along b and 1.57 along c, and its principal values are 0.59, 1.68 and 2.38. The lowest lies 38° from the normal to b and c. The lowest isn't settled, since much of it is tunnelling between modes, which this method overestimates across weakly bound layers or chains.", "The heat capacity is 2.08 MJ/(m³ K). In displacements as large as classical thermal motion's, the cubic forces are 21% of the harmonic ones. The strongest bonds set that figure, which says little of a loosely held atom. Over all the modes, most of which carry little heat, the phonons' widths are on average 71.9% of their frequencies, and would be 9.9% without four-phonon scattering. Four-phonon collisions make 80% of the scattering of those that carry the heat.", "Half of the heat is carried by phonons below 38 cm⁻¹, and nine tenths below 132, in a spectrum that reaches 3682 and whose widest gap runs from 1697 to 3158. Half is carried by free paths of over 1.7 nm, in modes that hold 0.58% of the heat capacity. Half is carried by phonons that are faster than 1.8 km/s, and half by those that live longer than 0.89 ps. These medians follow whichever modes still carry the heat, so more scattering can raise them.", "By frequency, in steps of 20 cm⁻¹ from zero, the shares of the heat are 16, 38, 17, 9, 6, 3, 2, 2, 1 and 2%, with 4% above 200. By branch, counted from the lowest at each wavevector, the first 6 carry 15, 29, 26, 3, 6 and 4%, and the other 48 together 17%.", "These are the 8 modes with the largest shares of the heat on this mesh of 385 wavevectors, each with its number of equivalent wavevectors, its frequency, speed and lifetime, and their joint share: branch 3 at q = (0, 0, 1/5), ×2, 33 cm⁻¹, 4.2 km/s, 2.4 ps, 7.7%; branch 2 at q = (1/11, 0, 0), ×2, 18 cm⁻¹, 2.2 km/s, 5.5 ps, 4.7%; branch 3 at q = (1/11, 0, 0), ×2, 32 cm⁻¹, 3.9 km/s, 1.4 ps, 3.8%; branch 3 at q = (1/11, 0, 1/5), ×2, 38 cm⁻¹, 3.2 km/s, 2.2 ps, 3.8%; branch 1 at q = (1/11, 1/7, 0), ×2, 16 cm⁻¹, 1.7 km/s, 5.8 ps, 2.8%; branch 3 at q = (0, 1/7, 0), ×2, 25 cm⁻¹, 3.3 km/s, 1.6 ps, 2.8%; branch 1 at q = (1/11, 0, 0), ×2, 15 cm⁻¹, 1.9 km/s, 2.5 ps, 1.7%; branch 2 at q = (1/11, 1/7, 1/5), ×2, 22 cm⁻¹, 1.8 km/s, 3.4 ps, 1.6%. The modes nearest Γ also stand for the longer waves that the mesh misses, so their shares, and those of the lowest frequencies, depend on the mesh. The four-phonon rates are sampled at random, so the lifetime and share of a mode that is scattered mostly that way can be far off.", "It would be 43% higher without four-phonon scattering, the same with one isotope of each element, and the same by relaxation times. Tunnelling between modes gives 93% of it, or 1.5 W/(m K), which is left out of the shares of the heat above. In grains of 100 nm, whose walls scatter every phonon, it is 1.55 W/(m K), or 100% as much. That includes 1.5 W/(m K) of tunnelling, which was calculated again with the walls' scattering added to the modes' widths. Of the heat in those grains, tunnelling aside, half is carried below 38 cm⁻¹ and nine tenths below 134, and the lowest three branches carry 69%. Tunnelling isn't calculated again for the mean values without four-phonon scattering and with one isotope of each element, but is held at 1.5 W/(m K).", "By the fitted force constants, the lowest optical mode at Γ is 51 cm⁻¹, moving the atoms mostly along a, with 39% of its kinetic energy on Cd, 29% on Cu, 20% on Cl (12% on Cl1) and 11% on O; and the lowest mode of the waves that double the cell, at q = (0, 1/2, 0), is 32 cm⁻¹, with 36% of its kinetic energy on Cd, 31% on Cl (17% on Cl2 and 14% on Cl1), 17% on Cu and 14% on O. Under 40 cm⁻¹ the fit can be off by tens of cm⁻¹, and can hide a weak instability. A mode can be low because its atoms are heavy, so these shares needn't show which atom is held most loosely.", "At 300 K its phonons are strongly damped. Heat then also shifts their frequencies, which is left out, and can change the value by a third or more. The widths and the four-phonon share may be too high, and the conductivity too low, since the crystal has stiff bonds, with phonons up to 3682 cm⁻¹, and where such bonds swing, as in a molecular ion, this method can overstate four-phonon scattering. Hydrogen's zero-point motion is large, and its effect on the force constants is left out. In our test, r²SCAN gave LiH 1.5 times its measured conductivity, and NaH 3 times a pressed pellet's.", "A separate calculation of its harmonic spectrum, by frozen waves, found no imaginary mode at its own wavevectors.", "The remaining notes are on the crystal's structure and ground state.", "The magnetic order is undecided, since the lowest states are too close to rank with confidence.", "The gap depends on the order: in r²SCAN+rVV10 and on the same k-points, another state, with a net moment of 1.0 μB per formula unit, has a gap that is 0.07 eV narrower."]}, "run_times": {"this_property": ["Drawing of randomly displaced supercells: 3 s on 4 vCPUs (AMD EPYC).", "r²SCAN+rVV10 single point, 74 runs (spin-polarised): from 23 s (108 atoms, 5 k-points) to 2.9 min (180 atoms, 18 k-points) on 16 vCPUs, summing to 65 min.", "PBEsol+U single point, 2 runs (36 atoms, 24 k-points, spin-polarised): 10 s each on 16 vCPUs (AMD EPYC).", "PBEsol+U search for the lowest filling of the orbitals (36 atoms, 8 k-points, spin-polarised, light settings): 31 s on 4 vCPUs (AMD EPYC).", "PBEsol+U relaxation, 2 runs (36 atoms, spin-polarised): 36 s (24 k-points, 12 steps) and 38 s (108 k-points, 2 steps) on 16 vCPUs (AMD EPYC).", "PBEsol+U single point with band energies, 2 runs (36 atoms, 108 k-points, spin-polarised): 43 s (bands at 82 k-points) and 53 s (bands at 111 k-points) on 16 vCPUs (AMD EPYC).", "PBEsol+U DFPT permittivity and Born charges with their ground state (36 atoms, 64 k-points, further k-points of its own for the field's response, spin-polarised): 72 s on 16 vCPUs (AMD EPYC).", "phono3py and FourPhonon, phonon Boltzmann transport with three-phonon scattering and randomly sampled four-phonon processes, after a fit of force constants to given forces (18 atoms, 385 three-phonon q-points): 16 min on 16 vCPUs (AMD EPYC).", "Together these used 23 vCPU-hours."]}}